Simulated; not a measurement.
{"formula": "Cd2SiTe4", "space_group": "I-42m", "property": "orbital make-up of the electronic states", "method": {"name": "r²SCAN+rVV10, with Löwdin's projections of the states", "program": "our DFT code", "known_error": "In our tests on 61 crystals, our DFT code and VASP agreed within 0.05 eV on a centre and 1 point on a share nine times in ten, but another choice of orbitals often changes a share by 10 to 60% of itself, and typically moves a centre by 0.1 eV, or by 0.3 for an early metal's d and 0.7 for a metal's p."}, "notes": ["Our DFT code projects the states on free atoms' orbitals, made orthogonal by Löwdin's method, and our own script averages over energy, so counts and shares are approximate.", "A shell's centre is the mean energy of the middle 80% of its filled states, over all its element's atoms, and its marks are the means around their 10% and 90% points. Its count includes its share of the bonds, so a formally empty shell has one too.", "In our tests against measurement (in arXiv:1505.05245 and arXiv:2007.11150), r²SCAN put the d states of Zn and Cd 1.6 to 3.2 eV too high.", "Energies are from the valence-band top, and states are counted down to −17 eV. A shell may have gaps between its marks, so its centre is a mean and needn't be a level. Weight in a distant band can pull a mark far out, and the centre too.", "The shares of the highest filled and the lowest empty state are means over any states that are degenerate with them. Those within 0.3 eV can differ, since a flatter band nearby can outweigh that state.", "These states are calculated without spin–orbit coupling, which would split Te 5p.", "The remaining notes are on the crystal's structure and ground state.", "The gap in r²SCAN+rVV10 is typically 20 to 30% too narrow, by our tests.", "With spin–orbit coupling a gap in r²SCAN+rVV10 is usually too narrow, so it needn't be nearer the real one than the gap without."], "caution": "Some of these results are doubtful; see the notes after them.", "values": {"filled_shells": {"Cd 4d": {"electrons_per_atom": 10.0, "centre_eV": -8.26, "lower_mark_eV": -8.4, "upper_mark_eV": -8.1}, "Si 3p": {"electrons_per_atom": 2.5, "centre_eV": null, "lower_mark_eV": null, "upper_mark_eV": -2.1}, "Te 5s": {"electrons_per_atom": 1.8, "centre_eV": -10.63, "lower_mark_eV": -12.1, "upper_mark_eV": -5.8}, "Te 5p": {"electrons_per_atom": 4.6, "centre_eV": -1.99, "lower_mark_eV": -4.9, "upper_mark_eV": -0.4}}, "shares_within_0.3_eV_of_the_valence_band_top_percent": {"Te 5p": 93, "Cd 4d": 1, "Te 5s": 1, "Si 3p": 1, "the rest": 4}, "shares_within_0.3_eV_of_the_conduction_band_bottom_percent": {"Te 5p": 54, "Te 5s": 2, "Si 3p": 2, "the rest": 41}, "shares_of_the_highest_filled_state_percent": {"Te 5p": 95, "Cd 4d": 2, "Te 5s": 1, "the rest": 3}, "shares_of_the_lowest_empty_state_percent": {"Te 5p": 55, "Te 5s": 1, "Cd 4d": 1, "the rest": 43}}, "structure": {"cell": {"a": 6.505, "c": 11.218}, "sites": [["Cd", "4d", 0, 0.5, 0.25], ["Si", "2a", 0, 0, 0], ["Te", "8i", 0.2431, 0.2431, 0.1038]], "relaxed_in": "r²SCAN+rVV10", "starting_structure": "a calculated one, made by putting other elements into a structure from the Materials Project or the Crystallography Open Database and relaxing it with the learned potential PET-OMat"}, "ground_state": {"method": "r²SCAN+rVV10", "program": "our DFT code", "energy_above_hull_meV_per_atom": 12, "magnetic_order": "none"}, "notes_on_the_results": {"notes": ["Part of Si 3p lies far down, among the s bands, which pull its lower mark down to −11.0 eV, and can pull its centre too, which comes out at −4.77 eV, so neither is given as a value.", "The rest of the states lies in shells that aren't named, such as most elements' outer s, or in no orbital, as between the atoms. At the conduction-band bottom it is so large that the named shells are a poor description. Most metals' empty p shells aren't projected on, so their neighbours' counts and shares take in part of that weight."]}, "run_times": {"this_property": ["Our DFT code, r²SCAN+rVV10 single point with density of states (7 atoms, 5×5×5 k-mesh, 10×10×10 k-mesh for the density of states): 39 s on 16 vCPUs (Intel Xeon)."]}}